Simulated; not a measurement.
{"formula": "TiGe2O6", "space_group": "C2/c", "property": "electric field gradients and quadrupole couplings", "method": {"name": "r²SCAN", "program": "dft", "known_error": "In our tests on 74 crystals, 83 quadrupole couplings of various elements lay typically 10% from the measured ones, and within 25% four times in five, though small ones can be far off."}, "notes": ["The gradients are for atoms at rest. Vzz is the tensor's principal value of largest size. A coupling is the size of eQVzz/h, for the isotope's tabulated quadrupole moment Q (Stone, IAEA, INDC(NDS)-0833, 2021). A site's number counts its element's sites in the structure's order.", "The remaining notes are on the crystal's structure and ground state.", "In a wide-gap oxide of Ti, V, Nb, Ta, Mo or W, the gap in r²SCAN is typically 0 to 15% below the measured edge of absorption, by our tests."], "structure": {"cell": {"a": 9.968, "b": 8.89, "c": 5.554, "beta": 109.84}, "sites": [["Ti", "4e", 0, 0.1019, 0.25], ["Ge", "8f", 0.2049, 0.4139, 0.2571], ["O", "8f", 0.1075, 0.0681, 0.6252], ["O", "8f", 0.1346, 0.4768, 0.9442], ["O", "8f", 0.1418, 0.23, 0.2448]], "relaxed_in": "r²SCAN", "starting_structure": "a calculated one from the Alexandria database"}, "values": {"sites": {"Ti": {"Vzz_1e21_V_per_m2": -2.68, "asymmetry": 0.72, "Vzz_axis": "at 40° to its shortest bond (to O)", "isotope": "49Ti", "quadrupole_coupling_size_MHz": 16.0, "highest_NQR_line_MHz": 3.24}, "Ge": {"Vzz_1e21_V_per_m2": 3.01, "asymmetry": 0.48, "isotope": "73Ge", "quadrupole_coupling_size_MHz": 14.3, "highest_NQR_line_MHz": 2.33}, "O1": {"Vzz_1e21_V_per_m2": 8.25, "asymmetry": 0.56, "isotope": "17O", "quadrupole_coupling_size_MHz": 5.11, "highest_NQR_line_MHz": 1.45}, "O2": {"Vzz_1e21_V_per_m2": 12.5, "asymmetry": 0.48, "isotope": "17O", "quadrupole_coupling_size_MHz": 7.71, "highest_NQR_line_MHz": 2.22}, "O3": {"Vzz_1e21_V_per_m2": 8.95, "asymmetry": 0.03, "isotope": "17O", "quadrupole_coupling_size_MHz": 5.54, "highest_NQR_line_MHz": 1.66}}}, "ground_state": {"method": "r²SCAN", "program": "dft", "energy_above_hull_meV_per_atom": 51, "magnetic_order": "none"}, "run_times": {"this_property": ["r²SCAN single point with electric field gradients (18 atoms, 168 k-points): 7 s on 16 vCPUs (AMD EPYC)."]}}